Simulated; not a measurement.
{"formula": "C8H24F6N7NiP", "space_group": "P-1", "property": "surface energy and band edges", "of": {"face": "(0 0 1)", "termination": "0.5 F (out of HF), with half a plane of PF4 at 1.62 Å, H at 2.21 Å, H at 2.30 Å, C at 2.84 Å, 3 H at 3.10 Å, HF0.5 (out of HF) at 3.23 Å and H at 3.49 Å beneath it as cut"}, "method": {"name": "r²SCAN+rVV10 on a slab", "program": "dft"}, "notes": ["The cut isn't flat, but goes round some atoms.", "The cut breaks only hydrogen bonds, 4.0 H···F (2.10 to 2.12 Å) per nm², for the two new faces together.", "The slab is bare and stoichiometric. A learned potential (PET-OMat) chose its cut and starting positions, from which r²SCAN+rVV10 relaxed it.", "The remaining notes are on the crystal's structure and ground state.", "r²SCAN makes azides too stable beside N₂. So an azide can seem stable though the real one would release energy by giving off N₂.", "Without a U, the gap in r²SCAN+rVV10 of a compound with moments on an open d shell can be several times too narrow.", "r²SCAN+rVV10 can choose the wrong magnetic order, or give one to a crystal that really has none."], "caution": "Some of these results are doubtful; see the notes after them.", "values": {"surface_energy_J_per_m2": null, "ionisation_energy_eV": null, "electron_affinity_eV": null}, "structure": {"cell": {"a": 6.262, "b": 8.582, "c": 8.578, "alpha": 115.95, "beta": 91.28, "gamma": 109.91}, "sites": [["Ni", "1a", 0, 0, 0], ["C", "2i", 0.1098, 0.3744, 0.3381], ["C", "2i", 0.1371, 0.3829, 0.0626], ["C", "2i", 0.1651, 0.2784, 0.8741], ["C", "2i", 0.4436, 0.3586, 0.2165], ["P", "1f", 0.5, 0, 0.5], ["N", "1d", 0.5, 0, 0], ["N", "2i", 0.0232, 0.0757, 0.8008], ["N", "2i", 0.1915, 0.302, 0.1715], ["N", "2i", 0.298, 0.9407, 0.9579], ["H", "2i", 0.0437, 0.6334, 0.9379], ["H", "2i", 0.0781, 0.6734, 0.6908], ["H", "2i", 0.1405, 0.9521, 0.2517], ["H", "2i", 0.0892, 0.0005, 0.7012], ["H", "2i", 0.1156, 0.3357, 0.7941], ["H", "2i", 0.158, 0.3207, 0.4216], ["H", "2i", 0.1897, 0.5286, 0.4093], ["H", "2i", 0.2461, 0.534, 0.1226], ["H", "2i", 0.3449, 0.2953, 0.8692], ["H", "2i", 0.479, 0.2871, 0.2862], ["H", "2i", 0.5278, 0.5111, 0.3021], ["H", "2i", 0.4842, 0.6803, 0.9026], ["F", "2i", 0.2426, 0.8658, 0.4958], ["F", "2i", 0.4024, 0.1557, 0.5103], ["F", "2i", 0.4426, 0.9017, 0.2861]], "relaxed_in": "r²SCAN+rVV10", "starting_structure": "a measured one from the Crystallography Open Database", "slab": {"atoms": 188, "thickness_A": 15.1, "surface_cell": {"a": 8.58, "b": 12.52, "gamma": 70.1}}}, "ground_state": {"method": "r²SCAN+rVV10", "program": "dft", "energy_above_hull_meV_per_atom": 186, "magnetic_order": "antiferromagnetic"}, "notes_on_the_results": {"notes": ["More than 3.5 Å below the face, neighbouring atoms move 0.5 Å against each other as the slab relaxes, so it may no longer be a piece of this crystal. So its figures are unreliable, and none is given as a value.", "The remaining notes are on the crystal's structure and ground state.", "Its volume ends 10% smaller than in the measured structure from which it began. The calculation leaves out thermal and zero-point expansion."], "on_the_method": {"known_error": "None applies, since it gives no value."}}, "run_times": {"this_property": ["The learned potential PET-OMat, first guess at the structure, which DFT may not use (94 atoms): 51 s on 4 vCPUs (AMD EPYC).", "The learned potential PET-OMat, screening and relaxations of candidate slabs, 8 runs: from 11 s (at most 96 atoms) to 39 min (at most 200 atoms, 8 faces) on 16 vCPUs (AMD EPYC), summing to 75 min.", "r²SCAN+rVV10 relaxation in a fixed cell, 3 runs (4 k-points, spin-polarised, cell with vacuum): from 1.8 min (188 atoms, 6 steps) to 4.2 min (188 atoms, 12 steps) on 16 vCPUs (AMD EPYC), summing to 9.3 min.", "r²SCAN+rVV10 single point, 12 runs (spin-polarised): from 18 s (94 atoms, 16 k-points) to 4.5 min (282 atoms, 9 k-points, cell with vacuum) on 16 vCPUs (AMD EPYC), summing to 21 min.", "r²SCAN+rVV10 single point, 2 runs (282 atoms, spin-polarised, cell with vacuum): 11 min (42 k-points) and 13 min (36 k-points) on 32 vCPUs (Intel Xeon).", "r²SCAN+rVV10 single point with band energies, 2 runs (spin-polarised): 17 s (94 atoms, 12 k-points, bands at 1 k-point) and 4.7 min (282 atoms, 4 k-points, bands at 14 k-points, cell with vacuum) on 16 vCPUs (AMD EPYC).", "HSE06 single point with band energies (94 atoms, 12 k-points, bands at 2 k-points, spin-polarised): 86 s on 32 vCPUs (AMD EPYC).", "HSE06 single point (188 atoms, 4 k-points, spin-polarised, cell with vacuum): 8.7 min on 16 vCPUs (AMD EPYC).", "Together these used 45 vCPU-hours.", "These runs were for 4 cuts of its faces together."]}}